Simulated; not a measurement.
{"formula": "Fe2SiO4", "space_group": "Pnma", "property": "electric field gradients and quadrupole couplings", "method": {"name": "r²SCAN+U (U = 2.5 eV on Fe)", "program": "dft", "known_error": "In our tests on 74 crystals, none a known magnet or with a U, 83 quadrupole couplings lay typically 10% from the measured ones, but small ones can be far off, and in four salts with nearly degenerate d orbitals Fe's Mössbauer splittings were mostly 1.6 to 3 times too large."}, "notes": ["The gradients are for atoms at rest. Vzz is the tensor's principal value of largest size. A coupling is the size of eQVzz/h, for the isotope's tabulated quadrupole moment Q (Stone, IAEA, INDC(NDS)-0833, 2021). A site's number counts its element's sites in the structure's order.", "The gradients are those of the magnetic state, whose order, uneven filling of the orbitals or slight distortion can give a site a gradient or an asymmetry that the structure's symmetry forbids. Where it makes a site's atoms differ, the largest is given. An NQR line leaves out the hyperfine field of that order, which would split it.", "The remaining notes are on the crystal's structure and ground state.", "In our tests on oxides, the gap in r²SCAN with a U missed measured ones by 0.5 eV on average, and was about as often too wide as too narrow.", "r²SCAN+U can choose the wrong magnetic order, or give one to a crystal that really has none."], "caution": "The crystal's structure or ground state is in some doubt; see the notes after the results.", "values": {"sites": {"Fe1": {"Vzz_1e21_V_per_m2": 18.5, "asymmetry": 0.32}, "Fe2": {"Vzz_1e21_V_per_m2": 16.7, "asymmetry": 0.39}, "Si": {"Vzz_1e21_V_per_m2": 1.21, "asymmetry": 0.79}, "O1": {"Vzz_1e21_V_per_m2": 2.39, "asymmetry": 0.71, "Vzz_axis": "towards a neighbouring Si", "isotope": "17O", "quadrupole_coupling_size_MHz": 1.48, "highest_NQR_line_MHz": 0.411}, "O2": {"Vzz_1e21_V_per_m2": 4.27, "asymmetry": 0.07, "Vzz_axis": "towards a neighbouring Si", "isotope": "17O", "quadrupole_coupling_size_MHz": 2.64, "highest_NQR_line_MHz": 0.792}, "O3": {"Vzz_1e21_V_per_m2": 3.31, "asymmetry": 0.54, "Vzz_axis": "towards a neighbouring Si", "isotope": "17O", "quadrupole_coupling_size_MHz": 2.05, "highest_NQR_line_MHz": 0.584}}}, "structure": {"cell": {"a": 10.501, "b": 6.102, "c": 4.833}, "sites": [["Fe", "4a", 0, 0, 0], ["Fe", "4c", 0.22, 0.25, 0.4846], ["Si", "4c", 0.4024, 0.25, 0.9306], ["O", "4c", 0.0461, 0.25, 0.709], ["O", "4c", 0.4087, 0.25, 0.2671], ["O", "8d", 0.1664, 0.5365, 0.291]], "relaxed_in": "r²SCAN+U (U = 2.5 eV on Fe)", "starting_structure": "a measured one from the Crystallography Open Database"}, "ground_state": {"method": "r²SCAN+U", "program": "dft", "energy_above_hull_meV_per_atom": 0, "magnetic_order": "antiferromagnetic"}, "notes_on_the_results": {"notes": ["By Löwdin's projections, O1's p orbital along the axis of Vzz holds 1.69 electrons, and the two across it 1.77 each on average; O2's p orbital along the axis of Vzz holds 1.67 electrons, and the two across it 1.79 each on average; O3's p orbital along the axis of Vzz holds 1.68 electrons, and the two across it 1.78 each on average. These counts move charge from anions to cations, so they compare only between sites with like neighbours, and to about 0.03 electron. In our tests an imbalance of under 0.2 electron followed the gradient poorly.", "The remaining notes are on the crystal's structure and ground state.", "The lowest calculated mixture of competing phases rests on the fitted energy of Fe, with which that metal's compounds are usually off by 0.1 eV for each of its atoms, and seldom by over 0.3. Alloys and other metal-rich compounds of Fe are left out in r²SCAN+U, and one of them might lower the mixture.", "The electrons with a U may settle in several states, and this is the lowest that a search found in this cell."]}, "run_times": {"this_property": ["r²SCAN+U single point with electric field gradients (28 atoms, 120 k-points, spin-polarised): 39 s on 16 vCPUs (AMD EPYC).", "r²SCAN+U single point (28 atoms, 120 k-points, spin-polarised): 49 s on 16 vCPUs (AMD EPYC).", "Together these used 23 vCPU-minutes."]}}